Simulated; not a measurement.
{"formula": "Nb2AuAl3", "space_group": "P6_3/mmc", "property": "orbital make-up of the electronic states", "method": {"name": "r²SCAN, with Löwdin's projections of the states", "program": "our DFT code", "known_error": "In our tests on 61 crystals, our DFT code and VASP agreed within 0.05 eV on a centre and 1 point on a share nine times in ten, but another choice of orbitals often changes a share by 10 to 60% of itself, and typically moves a centre by 0.1 eV, or by 0.3 for an early metal's d and 0.7 for a metal's p."}, "notes": ["Our DFT code projects the states on free atoms' orbitals, made orthogonal by Löwdin's method, and our own script averages over energy, so counts and shares are approximate.", "A shell's centre is the mean energy of the middle 80% of its filled states, over all its element's atoms, and its marks are the means around their 10% and 90% points. Its count includes its share of the bonds, so a formally empty shell has one too.", "Energies are from the Fermi level, and states are counted down to −12 eV, or −17 for Nb 4d and Al 3p. A shell may have gaps between its marks, so its centre is a mean and needn't be a level. Weight in a distant band can pull a mark far out, and the centre too.", "Densities of states are of both spins, and are converged to about 5%, except beside narrow peaks and in dips. Those at the Fermi level are averaged over about 0.1 eV, so beside a steep edge they take in its tail.", "The rest of the states lies in shells that aren't named, such as most elements' outer s, or in no orbital, as between the atoms. Most metals' empty p shells aren't projected on, so their neighbours' counts and shares take in part of that weight.", "These states are calculated without spin–orbit coupling, which would split Au 5d."], "values": {"filled_shells": {"Nb 4d": {"electrons_per_atom": 4.4, "centre_eV": -1.89, "lower_mark_eV": -5.3, "upper_mark_eV": -0.5}, "Au 5d": {"electrons_per_atom": 9.5, "centre_eV": -6.3, "lower_mark_eV": -7.4, "upper_mark_eV": -4.4}, "Al 3p": {"electrons_per_atom": 2.4, "centre_eV": -3.96, "lower_mark_eV": -8.2, "upper_mark_eV": -1.2}}, "states_at_the_fermi_level_per_eV_per_atom": 0.28, "mean_states_per_eV_per_atom_in_ranges_from_the_fermi_level": {"−1.5 to 0 eV": 0.65, "−0.3 to 0 eV": 0.44, "0 to 0.3 eV": 0.18, "0 to 1.5 eV": 0.38}, "shares_at_the_fermi_level_percent": {"Nb 4d": 71, "Al 3p": 17, "Au 5d": 5, "the rest": 7}, "states_at_the_fermi_level_per_eV_per_atom_of_its_element": {"Nb 4d": 0.59, "Au 5d": 0.078, "Al 3p": 0.096}}, "structure": {"cell": {"a": 5.213, "c": 8.15}, "sites": [["Nb", "4f", "1/3", "2/3", 0.0732], ["Au", "2a", 0, 0, 0], ["Al", "6h", 0.8276, 0.6552, 0.25]], "relaxed_in": "r²SCAN", "starting_structure": "a calculated one from the Open Quantum Materials Database"}, "ground_state": {"method": "r²SCAN", "program": "our DFT code", "energy_above_hull_meV_per_atom": 0, "magnetic_order": "none"}, "notes_on_the_results": {"notes": ["Within 1.5 eV of the Fermi level the density of states, per eV and atom and averaged over about 0.1 eV, is highest (1.08) at −1.00 eV. It stays above half of that from −2.38 to −0.73 eV, which reaches beyond those 1.5 eV. Within 1.5 eV of the Fermi level it is lowest (0.16) at +0.15 eV."]}, "run_times": {"this_property": ["Our DFT code, r²SCAN single point with density of states (12 atoms, 320 k-points, 1,800-point k-mesh for the density of states): 13 s on 16 vCPUs (AMD EPYC)."]}}